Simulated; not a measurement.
{"formula": "Rb2O", "space_group": "Fm-3m", "property": "surface energy and band edges", "of": {"face": "(1 1 0)", "termination": "Rb2O, with Rb2O at 2.37 Å beneath it as cut"}, "method": {"name": "r²SCAN+rVV10 on a slab, with HSE06 for the band edges that are marked so", "program": "dft", "known_error": "In our tests on ten faces, ionisation energies were on average 0.4 eV off in HSE06 and 0.8 in r²SCAN, and up to 1.1 and 1.7 too low (MgO), and seven faces' affinities 0.3 and 0.4 eV off on average, and up to 0.9 and 1.2; the surface energy is untested."}, "notes": ["The band edges are the crystal's own, and leave out the face's states in the gap.", "The cut breaks 12.6 Rb–O (2.90 Å) bonds per nm², for the two new faces together.", "The slab is bare and stoichiometric. A learned potential (PET-OMat) chose its cut and starting positions, from which r²SCAN+rVV10 relaxed it, with its middle held. A reconstruction may have been missed.", "The remaining notes are on the crystal's structure and ground state.", "The gap in r²SCAN+rVV10 is typically 20 to 30% too narrow, by our tests."], "caution": "Some of these results are doubtful; see the notes after them.", "structure": {"cell": {"a": 6.691}, "sites": [["Rb", "8c", 0.25, 0.25, 0.25], ["O", "4a", 0, 0, 0]], "relaxed_in": "r²SCAN+rVV10", "starting_structure": "a measured one from the Crystallography Open Database", "slab": {"atoms": 30, "thickness_A": 23.7, "surface_cell": {"a": 4.73, "b": 6.69, "gamma": 90.0}}}, "values": {"surface_energy_J_per_m2": 0.39, "ionisation_energy_eV": 2.32, "electron_affinity_eV": 0.52, "ionisation_energy_hse06_eV": 2.82, "electron_affinity_hse06_eV": 0.04, "gap_at_face_eV": 1.23, "empty_surface_states_below_conduction_bottom_eV": 0.57, "tensile_surface_stress_averaged_over_directions_N_per_m": 0.5, "outer_atoms_move_out_from_slab_middle_A": {"Rb": 0.08, "O": -0.26}}, "ground_state": {"method": "r²SCAN+rVV10", "program": "dft", "energy_above_hull_meV_per_atom": 0, "magnetic_order": "none"}, "notes_on_the_results": {"notes": ["The lowest of the face's empty states lies only 1.09 eV under the vacuum level, and so may reach well outside the face.", "Another cut of this face gives 0.35 J/m²."]}, "run_times": {"this_property": ["The learned potential PET-OMat, first guess at the structure, which DFT may not use (3 atoms): 7 s on 4 vCPUs (Intel Xeon).", "The learned potential PET-OMat, screening and relaxations of candidate slabs, 3 runs (at most 128 atoms): from 46 s (1 face) to 3.1 min (8 faces) on 16 vCPUs (AMD EPYC), summing to 4.8 min.", "r²SCAN+rVV10 relaxation in a fixed cell, 2 runs (cell with vacuum, 5 steps): 8 s (12 atoms, 16 k-points) and 2.7 min (42 atoms, 8 k-points) on 4 vCPUs (Intel Xeon).", "r²SCAN+rVV10 relaxation in a fixed cell, 6 runs (cell with vacuum): from 9 s (18 atoms, 25 k-points, 2 steps) to 63 s (42 atoms, 15 k-points, 5 steps) on 16 vCPUs, summing to 3.5 min.", "r²SCAN+rVV10 single point, 11 runs: from 5 s (3 atoms, 165 k-points) to 2.1 min (42 atoms, 18 k-points, cell with vacuum) on 4 vCPUs, summing to 4.7 min.", "r²SCAN+rVV10 single point, 5 runs (cell with vacuum): from 11 s (30 atoms, 8 k-points) to 47 s (60 atoms, 18 k-points) on 16 vCPUs, summing to 2.4 min.", "r²SCAN+rVV10 single point with band energies, 4 runs (cell with vacuum): from 12 s (18 atoms, 36 k-points, bands at 12 k-points) to 68 s (60 atoms, 18 k-points, bands at 18 k-points) on 16 vCPUs (Intel Xeon), summing to 2.6 min.", "r²SCAN+rVV10 single point with band energies (3 atoms, 5×5×5 k-mesh, bands at 1 k-point): 4 s on 4 vCPUs (Intel Xeon).", "HSE06 single point with band energies (3 atoms, 5×5×5 k-mesh, bands at 2 k-points): 5 s on 16 vCPUs (Intel Xeon).", "HSE06 single point, 4 runs (cell with vacuum): from 11 s (12 atoms, 16 k-points) to 3.1 min (42 atoms, 8 k-points) on 16 vCPUs (Intel Xeon), summing to 6.0 min.", "Together these used 5.7 vCPU-hours.", "These runs were for 4 cuts of its faces together."]}}